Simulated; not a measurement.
{"formula": "Ba3Sn2Bi2", "space_group": "C2/m", "property": "band gap", "method": {"name": "HSE06, without phonons or spin–orbit coupling, but for the values that name the coupling", "program": "dft", "known_error": "In our tests HSE06 closed several narrow gaps, of up to 0.3 eV, and an optical one of 0.75 eV. A zero can also be false where the real crystal has a lower symmetry."}, "values": {"band_gap_eV": 0.0, "band_gap_with_spin_orbit_eV": 0.0}, "structure": {"cell": {"a": 12.811, "b": 4.969, "c": 9.155, "beta": 109.5}, "sites": [["Ba", "2a", 0, 0, 0], ["Ba", "4i", 0.1772, 0, 0.6435], ["Sn", "4i", 0.3166, 0, 0.0556], ["Bi", "4i", 0.463, 0, 0.6471]], "relaxed_in": "r²SCAN+rVV10", "starting_structure": "a calculated one from the Alexandria database"}, "ground_state": {"method": "r²SCAN+rVV10", "program": "dft", "energy_above_hull_meV_per_atom": 117, "band_gap_eV": 0.0, "band_gap_with_spin_orbit_eV": 0.0, "magnetic_order": "none"}, "notes_on_the_results": {"notes": ["The valence and conduction bands overlap, by at least 0.56 eV.", "When HSE06 is made self-consistent with spin–orbit coupling, any gap is still under 0.05 eV."]}, "run_times": {"this_property": ["HSE06 single point with band energies (7 atoms, 60 k-points, bands at 11 k-points): 22 s on 16 vCPUs (AMD EPYC).", "HSE06+SOC single point with band energies (7 atoms, 60 k-points, bands at 3 k-points): 2.2 min on 32 vCPUs (Intel Xeon).", "Together these used 75 vCPU-minutes."]}}